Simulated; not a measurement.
{"formula": "Cu2ZnSiTeS3", "space_group": "Cm", "property": "point defect", "of": {"defect": "Ni on Zn's site"}, "method": {"name": "DD-RSH-CAM supercell at one k-point, with the atoms held where r²SCAN left them after a search in PBEsol, and corrected for its size", "program": "VASP 6.6.1, with our DFT code for the band gap and the permittivities, and pydefect 0.10.1 for the correction", "known_error": "Only four levels of V to Ni in semiconductors were checked, which were 0.5 eV from measured ones on average and up to 1.2."}, "notes": ["Charges from +2 to −2 were calculated, in a supercell of 48 atoms whose images lie 10.1 Å apart. There, at one mean-value k-point, away from Γ, VASP relaxed 23 defect structures with PBEsol, and then, with r²SCAN, the best at each charge that the defect held. A relaxation stops, often at its first step in the second functional, once it is predicted to gain under 4 meV more in the first or 8 meV in the second, and that gain is counted. One that runs out of steps may have up to 50 meV left. The size correction (after Kumagai and Oba) uses a static permittivity of 9.5 to 10.7 by axis.", "Where Ni has a partly filled d or f shell, its levels are less sure, since its structures and spins come from semilocal functionals, and a hybrid too can misplace such a shell.", "An electron that might trap itself beside it wasn't sought. Only the nearest neighbours are listed, so longer bonds may be left out.", "The remaining notes are on the crystal's structure and ground state.", "r²SCAN puts Cu's and Ag's filled d levels too high, so such a compound's gap is typically 0.6 to 1.1 eV too narrow, and can close."], "values": {"host_band_gap_eV": 2.16, "stable_charges": [0, -1], "transition_levels": [{"charges": "0/-1", "above_valence_band_eV": 1.96, "below_conduction_band_eV": 0.2}]}, "structure": {"cell": {"a": 7.723, "b": 7.565, "c": 6.612, "beta": 124.77}, "sites": [["Cu", "4b", 0, 0.2187, 0], ["Zn", "2a", 0.4912, 0, 0.46], ["Si", "2a", 0.9632, 0, 0.4617], ["Te", "2a", 0.3554, 0, 0.7403], ["S", "2a", 0.8618, 0, 0.7052], ["S", "4b", 0.3581, 0.2681, 0.2246]], "relaxed_in": "r²SCAN", "starting_structure": "a calculated one from the Open Quantum Materials Database"}, "ground_state": {"method": "r²SCAN", "program": "our DFT code", "energy_above_hull_meV_per_atom": 50, "magnetic_order": "none"}, "notes_on_the_results": {"notes": ["VASP then ran DD-RSH-CAM on four of the defect's structures and on the perfect cell, with the atoms held. Those are the states that were stable in r²SCAN or might become so, with any other spin that lay lowest in PBEsol but that neither of the two could hold, and the hybrid hasn't tested any other charge. The valence-band top is the perfect cell's highest level, moved by r²SCAN's step from its k-point to the true top, and the gap of 2.2 eV is DD-RSH-CAM's by our DFT code. These values leave out spin–orbit coupling, which hardly changes the ground state's gap. DD-RSH-CAM's share of exact exchange falls from 100% at short range to 13% at long range, which is the inverse of the crystal's electronic permittivity, and is half way between at 0.4 Å. In our tests DD-RSH-CAM gives Cu₂O its measured gap, but makes those of CuCl, CuBr and CuI 0.5 to 0.8 eV too wide.", "As the Fermi level rises through the gap, the defect's charge goes from 0 to −1. (0/−1) lies 1.96 eV above the valence-band top and 0.20 eV below the conduction-band bottom. No positive state was found to be stable in the gap.", "Counting from the valence-band top, the study from r²SCAN's energies, in HSE06's gap of 1.8 eV, has (0/−1) at 0.98 eV. That puts (0/−1) 0.87 eV below HSE06's conduction-band bottom.", "At a charge of 0, with two unpaired electrons and 93% of the atoms' spin on one Ni, it has 3 S at 2.30 to 2.32 Å and 1 Te at 2.61 Å, where Zn had 3 S at 2.35 to 2.40 Å and 1 Te at 2.60 Å. At a charge of −1, with one unpaired electron and 97% of the atoms' spin on one Ni, it has 3 S at 2.29 Å and 1 Te at 2.58 Å, where Zn had 3 S at 2.35 to 2.40 Å and 1 Te at 2.60 Å.", "In DD-RSH-CAM some of the charge is in a band at a charge of +2, so that state is left out."]}, "run_times": {"this_property": ["Our DFT code, r²SCAN DFPT permittivity and Born charges with their ground state (8 atoms, 128 k-points, further k-points of its own for the field's response): 36 s on 16 vCPUs (AMD EPYC).", "Our DFT code, RPA@r²SCAN dielectric matrix at one q-point with its ground state (8 atoms, 4 k-points, 662 empty bands, 150 eV screening cutoff): 17 s on 16 vCPUs (AMD EPYC).", "Our DFT code, DD-RSH-CAM single point (8 atoms, 100 k-points): 46 s on 16 vCPUs (AMD EPYC).", "Our DFT code, DD-RSH-CAM's screened stand-in single point with band energies (8 atoms, 100 k-points, bands at 3 k-points): 68 s on 16 vCPUs (AMD EPYC).", "Our DFT code, r²SCAN single point (8 atoms, 60 k-points): 8 s on 4 vCPUs (AMD EPYC).", "Our DFT code, HSE06 single point with band energies (8 atoms, 100 k-points, bands at 3 k-points): 75 s on 16 vCPUs (AMD EPYC).", "Our DFT code, r²SCAN single point with band energies (8 atoms, 128 k-points, bands at 4 k-points): 14 s on 4 vCPUs (AMD EPYC).", "Our DFT code, r²SCAN DFPT Γ-point phonons, permittivity and Born charges with their ground state (8 atoms, 128 k-points, further k-points of its own for the field's response): 55 s on 16 vCPUs (AMD EPYC).", "pydefect, finite-size charge corrections, 27 runs: 2 to 3 s each on 4 vCPUs, summing to 59 s.", "Its runs, timed or not, include those on the perfect crystal, and the semilocal search for the defect's structures."]}}